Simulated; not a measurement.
{"formula": "CH2N4O", "space_group": "P4_12_12", "property": "band gap", "method": {"name": "HSE06, without phonons or spin–orbit coupling, but for the values that name the coupling", "program": "dft", "known_error": "In our tests on crystals of molecules or rare-gas atoms, HSE06's gap was 2 to 4.6 eV narrower than our G₀W₀'s and 3.8 narrower than one measured band gap, though 0.3 above one edge of absorption."}, "notes": ["HSE06's band edges were sought on its k-mesh, at points where the ground state's bands lie at or near their edges, and where its own levels pointed to a narrower gap. So a place that symmetry doesn't fix is usually taken from those bands, and is only rough.", "Coordinates of k are in the reciprocal axes of the conventional cell."], "values": {"band_gap_eV": 5.94, "gap_type": "direct", "valence_top_at": "near k = (0.43, 0.43, 0)", "conduction_bottom_at": "near k = (0.43, 0.43, 0)", "least_direct_gap_eV": 5.94, "band_gap_with_spin_orbit_eV": 5.94}, "structure": {"cell": {"a": 5.369, "c": 10.965}, "sites": [["C", "4a", 0.0156, 0.0156, 0], ["H", "8b", 0.1348, 0.7344, 0.1271], ["O", "4a", 0.1799, 0.1799, 0], ["N", "8b", 0.0119, 0.7959, 0.0608], ["N", "8b", 0.1707, 0.7001, 0.7871]], "relaxed_in": "r²SCAN+rVV10", "starting_structure": "a measured one from the Crystallography Open Database"}, "ground_state": {"method": "r²SCAN+rVV10", "program": "dft", "energy_above_hull_meV_per_atom": 272, "band_gap_eV": 4.76, "magnetic_order": "none"}, "notes_on_the_results": {"notes": ["The valence bands are as high at M, to within 0.01 eV.", "Spin–orbit coupling doesn't change the gap in r²SCAN on this structure, and so is taken not to change HSE06's.", "The remaining notes are on the crystal's structure and ground state.", "Its volume ends 6% smaller than in the measured structure from which it began. The calculation leaves out thermal and zero-point expansion."]}, "run_times": {"this_property": ["HSE06 single point with band energies (32 atoms, 16 k-points, bands at 5 k-points): 19 s on 16 vCPUs (AMD EPYC).", "r²SCAN single point, 2 runs (32 atoms): 6 s (36 k-points) and 11 s (128 k-points) on 4 vCPUs (AMD EPYC).", "r²SCAN single point with band energies, 2 runs (32 atoms, 36 k-points): 10 s (bands at 43 k-points) and 12 s (bands at 18 k-points) on 16 vCPUs.", "r²SCAN single point with band energies (32 atoms, 36 k-points, bands at 13 k-points): 14 s on 4 vCPUs (Intel Xeon).", "r²SCAN+SOC single point with band energies (32 atoms, 36 k-points, with a search for the band edges over many further k-points): 43 s on 16 vCPUs (AMD EPYC).", "Together these used 24 vCPU-minutes.", "Of these, the runs added for a study of the band edges with spin–orbit coupling (methods run: r²SCAN, r²SCAN+SOC) used 19 vCPU-minutes.", "A calculation may also rest on runs that weren't added for it."]}}